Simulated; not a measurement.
{"formula": "SbPO4", "space_group": "P2_1/m", "property": "point defect", "of": {"defect": "interstitial Sb"}, "method": {"name": "r²SCAN+rVV10 supercell at one k-point, searched from several starting structures in PBEsol, corrected for its size, and set against HSE06's band edges", "program": "VASP 6.6.1, with our DFT code for the band edges and the permittivity, and pydefect 0.10.1 for the correction", "known_error": "This sort of defect wasn't checked systematically, but donors' levels deeper than 0.1 eV were 0.4 eV from measured ones on average, and anion vacancies' 0.6 eV; formation energies were 0.5 eV off for Schottky and Frenkel pairs, nearly all in halides, and a like calculation of neutral oxygen vacancies was 0.8 eV off."}, "notes": ["Charges from +5 to −3 were calculated, in a supercell of 48 atoms whose images lie 9.5 Å apart. There, at one mean-value k-point, away from Γ, VASP relaxed 29 defect structures with PBEsol, and then, with r²SCAN+rVV10, the best at each charge that the defect held. A relaxation stops, often at its first step in the second functional, once it is predicted to gain under 4 meV more in the first or 8 meV in the second, and that gain is counted. One that runs out of steps may have up to 50 meV left. The size correction (after Kumagai and Oba) uses a static permittivity of 6 to 33 by axis.", "Each charge's spin was chosen at a k-point that splits degenerate levels, and in PBEsol unless another came close there, so a higher one may be the true one. Only its likeliest places were calculated, so a lower one may have been missed. Only the nearest neighbours are listed, so longer bonds may be left out.", "The remaining notes are on the crystal's structure and ground state.", "The gap in r²SCAN+rVV10 is typically 20 to 30% too narrow, by our tests."], "caution": "Some of these results are doubtful; see the notes after them.", "structure": {"cell": {"a": 4.728, "b": 6.761, "c": 5.069, "beta": 94.91}, "sites": [["Sb", "2e", 0.2044, 0.25, 0.1733], ["P", "2e", 0.7227, 0.25, 0.6083], ["O", "2e", 0.3948, 0.25, 0.5523], ["O", "2e", 0.8277, 0.25, 0.3251], ["O", "4f", 0.1758, 0.5698, 0.2301]], "relaxed_in": "r²SCAN+rVV10", "starting_structure": "a calculated one from the Materials Project"}, "values": {"stable_charges": null, "transition_levels": null, "formation_energy_with_fermi_level_at_valence_band_top_eV": null, "formation_energy_with_fermi_level_in_mid_gap_eV": null}, "ground_state": {"method": "r²SCAN+rVV10", "program": "our DFT code", "energy_above_hull_meV_per_atom": 0, "magnetic_order": "none"}, "notes_on_the_results": {"notes": ["The band edges are HSE06's, by our DFT code, 5.5 eV apart. Aligned by the mean electrostatic potential, HSE06's valence-band top lies 0.52 eV below r²SCAN+rVV10's, and its conduction-band bottom 0.38 eV above r²SCAN+rVV10's, whose gap is 4.56 eV with the supercell's settings. These values leave out spin–orbit coupling, which narrows the ground state's gap by 0.03 eV. Unless it is said below, a deep level stays put while those edges move, so its depth changes by that edge's shift.", "The defect's levels aren't settled, since at a charge of +2, +1, −1, −2 and −3 the whole cell rearranged. Started from the same rearrangement, the perfect supercell gains nothing that matters in PBEsol, so the rearrangement is the defect's own, and reaches too far for this cell.", "The study goes on without counting those runs of the defect, so none of the numbers below is settled. That leaves no calculated state at a charge of +1, −2 and −3, though one there may be stable. It may lie far lower, so any formation energy below may be far too high, and any charge beyond those that were calculated is a guess. As the Fermi level rises through the gap, the defect's charge goes from +5 to +3, then 0, then −1. (+5/+3) lies 0.31 eV above the valence-band top and 5.15 eV below the conduction-band bottom. It takes more than one electron at once, but there the charge +4 lies 0.07 eV higher, so near that a negative U isn't shown. (+3/0) isn't settled: at a charge of +1, a state that holds its electron may be missing. The charge of 0 may not be stable at all, since the state at a charge of +1 may lie lower. (0/−1) lies 3.56 eV above the valence-band top and 1.90 eV below the conduction-band bottom.", "At a charge of +3, it has 6 O at 2.08 to 2.49 Å. At a charge of +5, it has 6 O at 1.97 to 2.19 Å, and 2 O atoms have moved 0.6 to 0.8 Å towards it. At a charge of 0, with one unpaired electron and 63% of the atoms' spin on two Sb, it has 2 O at 2.11 to 2.32 Å, and 2 O atoms have moved 1.1 to 1.2 Å away from it. At a charge of −1, it has 2 O at 2.14 to 2.34 Å, and 2 O atoms have moved 1.2 to 1.3 Å away from it.", "Formation energy, not settled: 4.21 eV with the Fermi level in mid-gap (−3.96 eV at the valence-band top and 2.30 eV at the conduction-band bottom), under the conditions of growth that favour the defect most, with a chemical potential, counted from the element at 0 K, of 0.00 eV for Sb, in equilibrium with elemental Sb. Under the conditions that favour it least, it costs 2.33 eV more. Where the energy is below zero, the defect would form until it had moved the Fermi level.", "At a charge of −1 the defect can capture a hole from the valence-band top, which frees 3.56 eV. Its luminescence isn't settled, since its levels aren't, so these numbers are only for information. The atoms then move, by 4.7 amu^½ Å in mass-weighted distance, and give 0.89 eV to phonons, so the emission peaks at 2.67 eV. Of that relaxation, 0.40 eV is the correction for the cell's size, mostly for the ions' polarisation beyond it. The motion and its forces are only those within the cell. By the forces that set off that motion, the phonons' mean energy is 54 meV, and so the Huang–Rhys factor is 17. That makes the band 0.52 eV wide at half its height in the cold, and 0.58 eV at 300 K. The two states' parabolas cross 2.0 eV up, which is the classical barrier to capture without light. Any error in HSE06's gap passes into these energies.", "At a charge of +5, +3, +2, +1, 0, −1, −2 and −3 at least one starting structure didn't settle, or rearranged the whole cell, and is left out. At a charge of +5 the correction for the cell's size is 5.6 eV. It takes the charge as a point, and hasn't been tested here at so high a charge, so what rests on that state is less sure than usual.", "These further numbers aren't settled. States at a charge of +2, +1, −1, −2 and −3 aren't counted, since the whole cell rearranged. If they are counted, then by r²SCAN+rVV10's own states, at +5, +4, +3, +2, +1, 0, −1, −2 and −3, the metastable (+2/+1) lies 1.67 eV above the valence-band top, (+3/+1) lies 2.15 eV above the valence-band top, (+1/−1) lies 2.42 eV below the conduction-band bottom, (−1/−3) lies 1.03 eV below the conduction-band bottom, the uncounted state at a charge of +2 misses being stable by 0.48 eV and the uncounted state at a charge of −2 misses being stable by 0.52 eV. The formation energy in mid-gap is then 3.69 eV, under the conditions of growth that favour the defect most."]}, "run_times": {"this_property": ["Our DFT code, r²SCAN single point, 2 runs (12 atoms): 7 s (60 k-points) and 16 s (240 k-points) on 4 vCPUs (AMD EPYC).", "Our DFT code, r²SCAN single point with band energies (12 atoms, 60 k-points, bands at 128 k-points): 8 s on 16 vCPUs (AMD EPYC).", "Our DFT code, r²SCAN single point with band energies, 2 runs (12 atoms): 8 s (108 k-points, bands at 4 k-points) and 10 s (60 k-points, bands at 29 k-points) on 4 vCPUs (AMD EPYC).", "Our DFT code, HSE06 single point with band energies (12 atoms, 45 k-points, bands at 6 k-points): 54 s on 16 vCPUs (AMD EPYC).", "Our DFT code, r²SCAN DFPT Γ-point phonons, permittivity and Born charges with their ground state (12 atoms, 60 k-points, further k-points of its own for the field's response): 22 s on 16 vCPUs (AMD EPYC).", "pydefect, finite-size charge corrections, 42 runs: 2 to 3 s each on 4 vCPUs, summing to 91 s.", "Its runs, timed or not, include those on the perfect crystal, and any on an element, but not those behind its hull of competing phases."]}}